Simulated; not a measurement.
{"formula": "SrRuIn4", "space_group": "Cmcm", "property": "orbital make-up of the electronic states", "method": {"name": "r²SCAN, with Löwdin's projections of the states", "program": "our DFT code", "known_error": "In our tests on 61 crystals, our DFT code and VASP agreed within 0.05 eV on a centre and 1 point on a share nine times in ten, but another choice of orbitals often changes a share by 10 to 60% of itself, and typically moves a centre by 0.1 eV, or by 0.3 for an early metal's d and 0.7 for a metal's p."}, "notes": ["Our DFT code projects the states on free atoms' orbitals, made orthogonal by Löwdin's method, and our own script averages over energy, so counts and shares are approximate.", "A shell's centre is the mean energy of the middle 80% of its filled states, over all its element's atoms, and its marks are the means around their 10% and 90% points. Its count includes its share of the bonds, so a formally empty shell has one too.", "Energies are from the Fermi level, and states are counted down to −12 eV, or −17 for In 5s and In 5p. A shell may have gaps between its marks, so its centre is a mean and needn't be a level. Weight in a distant band can pull a mark far out, and the centre too.", "Densities of states are of both spins, and are converged to about 5%, except beside narrow peaks and in dips. Those at the Fermi level are averaged over about 0.1 eV, so beside a steep edge they take in its tail.", "The rest of the states lies in shells that aren't named, such as most elements' outer s, or in no orbital, as between the atoms. Most metals' empty p shells aren't projected on, so their neighbours' counts and shares take in part of that weight.", "The empty d shell of Sr is projected on for the shares, and not for the counts.", "The d shell of Sr is wide enough to take in part of the neighbours' states, so its weight at the Fermi level can be too high.", "These states are calculated without spin–orbit coupling, which would split In 5p."], "structure": {"cell": {"a": 4.515, "b": 17.474, "c": 7.455}, "sites": [["Sr", "4c", 0, 0.3772, 0.25], ["Ru", "4c", 0, 0.7256, 0.25], ["In", "4a", 0, 0, 0], ["In", "4c", 0, 0.5736, 0.25], ["In", "8f", 0, 0.1879, 0.0504]], "relaxed_in": "r²SCAN", "starting_structure": "a calculated one from the Alexandria database"}, "values": {"filled_shells": {"Ru 4d": {"electrons_per_atom": 7.7, "centre_eV": -1.52, "lower_mark_eV": -3.3, "upper_mark_eV": -0.5}, "In 5s": {"electrons_per_atom": 1.2, "centre_eV": -5.3, "lower_mark_eV": -8.0, "upper_mark_eV": -2.0}, "In 5p": {"electrons_per_atom": 2.1, "centre_eV": -2.68, "lower_mark_eV": -6.6, "upper_mark_eV": -0.4}}, "states_at_the_fermi_level_per_eV_per_atom": 0.68, "mean_states_per_eV_per_atom_in_ranges_from_the_fermi_level": {"−1.5 to 0 eV": 0.83, "−0.3 to 0 eV": 0.71, "0 to 0.3 eV": 0.55, "0 to 1.5 eV": 0.4}, "shares_at_the_fermi_level_percent": {"In 5p": 45, "Ru 4d": 31, "Sr 4d": 15, "In 5s": 5, "the rest": 4}, "states_at_the_fermi_level_per_eV_per_atom_of_its_element": {"Sr 4d": 0.61, "Ru 4d": 1.28, "In 5s": 0.053, "In 5p": 0.46}}, "ground_state": {"method": "r²SCAN", "program": "our DFT code", "energy_above_hull_meV_per_atom": 123, "magnetic_order": "none"}, "notes_on_the_results": {"notes": ["Within 1.5 eV of the Fermi level the density of states, per eV and atom and averaged over about 0.1 eV, is highest (1.06) at −0.90 eV. It stays above half of that from −2.78 to +0.18 eV, which reaches beyond those 1.5 eV. Within 1.5 eV of the Fermi level it is lowest (0.29) at +1.25 eV."]}, "run_times": {"this_property": ["Our DFT code, r²SCAN single point with density of states, 2 runs (12 atoms, 320 k-points, 2,025-point k-mesh for the density of states): 75 to 77 s each on 16 vCPUs (Intel Xeon).", "Of these, the runs added for the analysis of the shells (methods run: r²SCAN) used 20 vCPU-minutes.", "Of these, the runs added for the analysis of the Fermi level (methods run: r²SCAN) used 21 vCPU-minutes.", "A calculation may also rest on runs that weren't added for it."]}}